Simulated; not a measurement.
{"formula": "NiPt3", "space_group": "Pmm2", "property": "optical response and colour of a metal", "method": {"name": "r²SCAN", "program": "dft", "known_error": "In our tests on 21 metals, its reflectance near 633 nm missed the measured one by 4 percentage points in the median, but by 19 to 28 in copper, TiN and AuAl₂, and in an earlier test by 38 in VN."}, "notes": ["The spectrum is that of independent particles, without local fields or spin–orbit coupling. The free electrons' damping isn't calculated, but taken as 0.1 eV. The transitions between bands are smeared by 0.1 eV, and their lifetimes, which would smooth peaks and dips, are left out.", "A reflectance is a flat surface's at normal incidence, and the colour is that of its mirror reflection in daylight. They and ε are means over polarisations. The film is free-standing and has that mean ε, and the sunlight is AM1.5G. The sphere is far smaller than the wavelength, and a value for a range is a mean over photon energy.", "These are the figures of the magnetic order that is given, and can change much with that order. The plasma energy and colour can be far off if the moments are false.", "The lowest plasmon is taken as the first energy at which ε₁ rises through zero with an ε₂ under 2, or under 5 if that zero is sharp.", "The remaining notes are on the crystal's structure and ground state.", "r²SCAN can give a metal moments that are too large, or that the real one lacks, and can choose the wrong order."], "values": {"unscreened_plasma_energy_of_free_electrons_eV": 5.95, "least_unscreened_plasma_energy_over_polarisations_eV": 4.72, "polarisation_of_plasmon_and_onset": "along a", "lowest_plasmon_eV": null, "interband_onset_eV": null, "reflectance_percent": {"450 nm": 63, "550 nm": 69, "633 nm": 72, "650 nm": 73}, "permittivity_at_633_nm": {"ε1": -17, "ε2": 21}, "interband_ε2": {"0.5 eV": 145, "0.75 eV": 85, "1 eV": 49, "1.25 eV": 36, "1.5 eV": 32, "2 eV": 20, "3 eV": 12, "5 eV": 5.4}, "plasmonic_quality_−ε1/ε2_at_633_nm": 0.8, "colour_CIELAB": {"L*": 86, "a*": 1, "b*": 5, "C*": 5}, "sunlight_absorbed_by_an_opaque_piece_percent": 26, "daylight_through_a_10_nm_film_percent": 20, "width_of_hyperbolic_range_eV": 0.0, "absorption_of_a_small_sphere_in_water_um2_per_um3": {"400 to 700 nm": 14, "700 to 1350 nm": 2.7}, "mean_interband_ε2_from_800_to_2500_nm": 62}, "structure": {"cell": {"a": 2.722, "b": 4.574, "c": 4.665}, "sites": [["Ni", "1a", 0, 0, 0], ["Pt", "1b", 0, 0.5, 0.3409], ["Pt", "1c", 0.5, 0, 0.4915], ["Pt", "1d", 0.5, 0.5, 0.8431]], "relaxed_in": "r²SCAN", "starting_structure": "a calculated one from the Alexandria database"}, "ground_state": {"method": "r²SCAN", "program": "dft", "energy_above_hull_meV_per_atom": 93, "magnetic_order": "ferromagnetic"}, "notes_on_the_results": {"notes": ["The free electrons' plasma energy is 5.95 eV (7.1 along a, 4.7 along b and 5.8 along c). The plasmon is given for light polarised along a, where the crystal conducts best. That polarisation's ε₁ first rises through zero at 6.49 eV, but with an ε₂ of 3.7 that is too damped to count as a plasmon. With such a loss a zero counts only if its width is under a fifth of its energy, and this one's width is 3.20 eV. That polarisation has no plasmon up to 24 eV.", "For light polarised along a, the ε₂ of the transitions between bands is already over 1 at 0.3 eV, the lowest energy that is looked at, so no onset is given.", "At 633 nm, depending on the polarisation, it reflects 74% along a, 71% along b and 72% along c, a contrast of 3 points.", "The absorption of a small sphere of it in water has no strong, clear peak between 0.5 and 5 eV, but rises to 96 μm² per μm³ by 5 eV. The sphere's plasmon needs ε₁ near −3.5 and a small ε₂.", "From 6.18 eV to 6.49 eV, ε₁ is negative for one polarisation and positive for another. But to count as hyperbolic it has to be larger in size than ε₂ in both, and no such range is 0.05 eV wide. Within that stretch it comes nearest at 6.33 eV, where ε is −0.28 + 3.7i along a, 0.29 + 3.8i along b and −0.30 + 3.9i along c.", "The remaining notes are on the crystal's structure and ground state.", "Another structure of this formula, one built by analogy with a form of CoPt₃, in space group R-3m, lies 90 meV per atom below the crystal."]}, "run_times": {"this_property": ["r²SCAN single point with independent-particle optics (4 atoms, 3,744 k-points, 1,872-point k-mesh for the optics, 79 bands, k·p interpolation between the k-points, spin-polarised): 1.9 min on 16 vCPUs (AMD EPYC)."]}}